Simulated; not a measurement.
{"what": "Modifying a surface, as before an etch: added HCl, on Si(100)-(2×1), with one H on each dimer atom", "coverage": "1 HCl molecule in the cell, which is 0.8 per nm², or 1/8 for each (1×1) cell of the unreconstructed face", "series": "The coverage changes, through 1, 2, 3, 4 and 6 in the cell.", "method": "Plane-wave PAW DFT in our DFT code, with a smooth cutoff centred on 570 eV, a Γ-centred 3×3 mesh, a dipole correction, and Gaussian smearing of 0.02 eV, extrapolated to zero. Slabs and gases were relaxed in r²SCAN+rVV10. RPBE, rev-vdW-DF2 and HSE06 are single points on the r²SCAN+rVV10 structures and lattice, and of those only rev-vdW-DF2 has dispersion. The cell keeps the untreated lattice, so a modified layer can be strained. Energies have no zero-point, thermal or spin–orbit terms, and none is a barrier. Each slab's energy had a search for lower electronic states, spin-polarised ones included (a lighter one in HSE06). Each gas is the lowest of a few shapes, in each functional's own lowest spin, which needn't be the measured ground state.", "starting_surface": "H₂₄Si₅₆, over 118.2 Å². The slab was cut from the bulk crystal, with 7 atomic layers and an H-capped back. The lowest 2 layers and their H are held. This is the flat monohydride, whereas a wafer that was last cleaned in HF is rougher and richer in H.", "search": "Basin hopping with short anneals, on the learned potentials PET-MAD-XS and PET-MAD-S (1.6), which have no spin, tried 3,954 structures, with the added atoms on the surface, in its bonds and beneath it. The lowest structures on like materials and with other added elements were also tried here, first on a learned potential. The surface's own atoms could move, but none was added or lost. A structure didn't count if a molecule had come off (but for a hydride that hydrogen bonds hold), if two like added atoms had bonded, if one lay among the held atoms, or if it stood over 6 Å above the starting top. DFT calculated 10 of them and relaxed 7, with PET-MAD-S choosing the optimiser's steps. The lowest in this cell needn't be the real surface's form, nor one that it can reach.", "known_errors": "This kind's check against measurements passed for structures, and missed for energies and levels. In r²SCAN+rVV10, 25 bond lengths of adatoms on metals, Si and Ge were off by a mean 1.3% (0.03 Å), and the commonest site was right in all 30 layers, though for I on Ni(100) the lowest structure was a rebuilt one, and not the measured overlayer. It overbound H, O, Cl and I on metals by a mean 12% of the bond to the free atom (0.41 eV in 14 cases, against a mark of 8%), and by 28% in the four with a halogen. On those 14, rev-vdW-DF2 erred by 12% and RPBE by 5%. They take the lowest calculated coverage, which can be below the measured one. In r²SCAN+rVV10, eight changes of a work function, ionisation energy or electron affinity were off by a mean 38% (0.51 eV, against a mark of 25%), and 11 of 12 measured signs were right. The largest error was 87% (2.6 eV), for O on diamond, where the search found a rebuilt layer that the real surface needn't have. No binding energy was checked on a semiconductor. Against nine measured enthalpies of reactions among main-group gases, the bare electronic energies were off by a mean 2% (0.16 eV) in r²SCAN+rVV10, 8% in RPBE, 5% in rev-vdW-DF2 and 2% in HSE06. Against four of tungsten's fluorides, which also lack spin–orbit coupling, r²SCAN+rVV10 overbound by a mean 7% (0.9 eV). Removal energies haven't been checked against measurements, and aren't etch rates. They can jump by several eV between coverages, with how well the hole heals. Of about 1,600 whose remaining atoms another calculation also reached, a fifth were over 10% lower with the rest in its lowest known form. RPBE's removal energies can be far below the others'. In one test each on Si, TiN and HfO₂, relaxing the slabs in RPBE at its own volume raised them by 1, 5 and 19% (up to 0.65 eV), which closed under a fifth of that difference. A second search, twice as hard and from another seed, ended over 0.05 eV a cell above or below the first in 3 of 78 plain overlayers, and in 33 of 76 rebuilt layers. Those 33 differed by a median 3% of the mean reaction energy (0.04 eV), and four by over 10%. On the same structures and one k-point, VASP differed from our DFT code by a mean 0.7% in both 173 reaction energies (0.01 eV) and 100 removal energies (0.03 eV). Lower structures can still have been missed. A rebuilt layer's shift of levels depends on the structure that its search ended in, which all the methods share. In 76 such layers a second search moved it by a mean 22% (0.24 eV) in r²SCAN+rVV10, and by up to 2 eV, with a change of sign. It moved 78 plain overlayers' shifts by a mean 4%, and seven of those by 0.05 to 0.5 eV.", "lowest_structure_in_r²SCAN+rVV10": "Back bonds broken in the cell: 1. Added atoms that lie beneath a neighbour: 0. Still whole: 0 of the 1 HCl.", "reaction_energies_eV (negative is downhill)": [{"reaction": "HCl(g) → HCl(surface, split or whole)", "mean_from_the_starting_surface": {"r²SCAN+rVV10": -1.05, "RPBE": -0.56, "rev-vdW-DF2": -1.02, "HSE06": -0.77}, "methods_on_its_sign": "they agree"}], "taking_off_an_atom": {"about": "The energy to take one atom of the surface into the gas, alone or with ligands from within 5 Å. PET-MAD-S ranked up to 12 unlike atoms that have enough within that reach, mostly with only their own and the nearest others, and DFT relaxed what the easiest of those left behind. That had no further search, so each value is an upper bound on its reaction's energy in this cell. A lone atom was taken from a modified site. Bonds and moves are net changes, since a like atom can drop into the hole. Only these products were tried.", "from_this_surface": [{"leaves_as": "SiH₂(g)", "its_unpaired_electrons_in_r²SCAN+rVV10": 0, "energy_eV": {"r²SCAN+rVV10": 4.85, "RPBE": 3.82, "rev-vdW-DF2": 4.36, "HSE06": 4.62}, "methods_on_the_sign": "they agree", "bonds_cut": {"Si–Si": 2}, "its_ligands": "It had 2 of its 2 ligands already.", "atoms_tried": 12, "largest_move_of_the_rest_Å": 0.51}], "from_the_starting_surface": [{"leaves_as": "SiH(g)", "its_unpaired_electrons_in_r²SCAN+rVV10": 1, "energy_eV": {"r²SCAN+rVV10": 6.92, "RPBE": 6.04, "rev-vdW-DF2": 6.48, "HSE06": 6.86}, "methods_on_the_sign": "they agree", "bonds_cut": {"Si–Si": 3}, "its_ligands": "It had 1 of its 1 ligand already.", "atoms_tried": 3, "largest_move_of_the_rest_Å": 1.04, "with_the_rest_in_its_lowest_known_form": {"about": "Another calculation reached a lower structure of the remaining atoms, by taking SiI off the surface with H replaced by I (1 in the cell). Getting there from this one may take several hops, which weren't calculated.", "energy_eV": {"r²SCAN+rVV10": 6.76, "RPBE": 5.9, "rev-vdW-DF2": 6.31, "HSE06": 6.73}}}]}, "the_modified_layer": {"about": "All in r²SCAN+rVV10, as means over each group. For the surface's own atoms, two numbers are the values before and after the modification. Bonds are judged by distance. A back bond joins two of the starting surface's atoms, other than H and terminal groups, and counts as broken once it's 25% longer or another atom has gone into it. ICOHP (more negative for a stronger covalent bond, and not a bond energy) and the bond order ICOBI come from our DFT code's own, still provisional projection, and compare only between bonds of the same elements. Bader's charges are left out where their basins are in doubt. Löwdin's depend on the projection, and show only trends.", "added_atoms": [{"atoms": "1 Cl, bonded to 1 Si", "height_over_those_Å": 1.94, "Bader_charge_e": -0.78, "Löwdin_charge_e": -0.24, "Cl–Si": {"length_Å": 2.084, "ICOHP_eV": -6.89, "ICOBI": 0.87}}, {"atoms": "1 H, bonded to 1 Si", "height_over_those_Å": 0.58, "Bader_charge_e": -0.67, "Löwdin_charge_e": -0.07, "H–Si": {"length_Å": 1.493, "ICOHP_eV": -6.01, "ICOBI": 0.94}}], "lowest_and_highest_added_atom_over_the_starting_top_Å": [-0.7, 0.51], "mean_distance_to_the_nearest_like_added_atom_Å": {"H": 10.87, "Cl": 10.87}, "the_surface's_atoms": [{"atoms": "1 Si, bonded to 1 Cl of the added atoms", "rise_Å": -0.04, "Bader_charge_e": [0.68, 0.61], "change_of_Löwdin_charge_e": 0.23, "back_bonds_an_atom": {"before": 3.0, "kept": 3.0}, "kept_back_bonds": {"to": "Si", "length_Å": [2.373, 2.377], "ICOHP_eV": [-5.35, -5.32], "ICOBI": [0.934, 0.897]}}, {"atoms": "1 Si, bonded to 1 H of the added atoms", "rise_Å": 0.12, "Bader_charge_e": [0.68, 1.37], "change_of_Löwdin_charge_e": 0.12, "back_bonds_an_atom": {"before": 3.0, "kept": 2.0, "broken": 1.0}, "kept_back_bonds": {"to": "Si", "length_Å": [2.356, 2.349], "ICOHP_eV": [-5.49, -5.53], "ICOBI": [0.941, 0.951]}}], "broken_back_bonds_in_the_cell": 1}, "levels_eV": {"about": "The edges are the highest filled and lowest empty levels on the mesh, from the vacuum over the top face. The whole slab's are often states of its untreated back. They are a thin slab's, which may be surface states, and aren't the bulk's ionisation energy or electron affinity.", "edges": {"r²SCAN+rVV10": {"before": {"whole_slab": [-5.22, -3.77]}, "after": {"whole_slab": [-5.44, -3.97]}}, "HSE06": {"before": {"whole_slab": [-5.46, -3.59]}, "after": {"whole_slab": [-5.69, -3.8]}}}, "rise_of_the_vacuum_level_over_the_held_atoms'_potential": {"r²SCAN+rVV10": 0.21, "RPBE": 0.2, "rev-vdW-DF2": 0.2, "HSE06": 0.22}}, "other_structures": {"others_that_r²SCAN+rVV10_relaxed_to_within_0.01_to_0.2_eV_a_cell": 3}, "structure": {"about": "Relaxed in r²SCAN+rVV10, in Cartesian Å, and without its 52 deepest atoms.", "cell": [[10.872, 0.0, 0.0], [0.0, 10.872, 0.0], [0.0, 0.0, 30.0]], "added": ["Cl 8.11 0.03 12.85", "H 3.79 9.80 11.64"], "others": ["H 10.70 8.30 12.35", "H 5.32 2.86 12.35", "H 2.86 5.31 12.34", "H 8.01 5.58 12.33", "H 5.58 8.02 12.33", "H 0.57 2.13 12.21", "H 2.14 0.58 12.20", "H 9.80 3.78 11.63", "Si 10.77 2.81 11.07", "Si 2.81 10.78 11.06", "Si 4.93 3.22 10.95", "Si 3.22 4.93 10.95", "Si 10.37 8.65 10.94", "Si 5.94 7.64 10.93", "Si 7.65 5.94 10.93", "Si 8.66 10.36 10.91", "Si 1.40 4.04 9.74", "Si 4.04 1.40 9.73", "Si 1.32 9.55 9.73", "Si 6.72 4.15 9.72", "Si 4.15 6.72 9.72", "Si 9.44 6.87 9.72", "Si 9.55 1.32 9.72", "Si 6.86 9.43 9.71", "Si 0.01 5.46 8.45", "Si 2.71 8.12 8.45", "Si 5.46 0.01 8.45", "Si 8.12 2.72 8.45"]}, "run_times": ["r²SCAN+rVV10 relaxation of the starting surface in our DFT code, with other functionals' single points (80 atoms): 309 s on 16 vCPUs (AMD EPYC).", "r²SCAN+rVV10 relaxations of a gas in our DFT code, with other functionals' single points, 3 runs (2 to 3 atoms): 274 to 682 s each on 8 vCPUs (AMD EPYC).", "relaxations with the treatment undone, on the learned potential PET-MAD-S (1.6): 27 s on 16 vCPUs (AMD EPYC).", "r²SCAN+rVV10 relaxations of the surfaces that products leave behind, in our DFT code, with other functionals' single points, 2 runs (78 to 79 atoms): 731 to 945 s each on 16 vCPUs (AMD EPYC).", "HSE06 single points in our DFT code, from r²SCAN+rVV10's states, 2 runs (80 to 82 atoms): 49 to 51 s each on one H200.", "a look for atoms to remove, on the learned potential PET-MAD-S (1.6), 2 runs: 27 to 73 s each on 16 vCPUs (AMD EPYC, AMD EPYC 9755).", "basin hopping on the learned potentials PET-MAD-XS and PET-MAD-S (1.6), 2 runs (82 atoms): 704 to 979 s each on 16 vCPUs (AMD EPYC).", "r²SCAN+rVV10 relaxations of a coverage's candidates in our DFT code, with other functionals' single points (82 atoms): 807 s on 16 vCPUs (AMD EPYC).", "relaxations with a learned potential, and not DFT, 2 runs (82 atoms): 1 s each on one shared H100."]}